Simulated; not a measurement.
{"formula": "WCoRuIr", "space_group": "Pmmm", "property": "orbital make-up of the electronic states", "method": {"name": "r²SCAN, with Löwdin's projections of the states", "program": "our DFT code", "known_error": "In our tests on 61 crystals, our DFT code and VASP agreed within 0.05 eV on a centre and 1 point on a share nine times in ten, but another choice of orbitals often changes a share by 10 to 60% of itself, and typically moves a centre by 0.1 eV, or by 0.3 for an early metal's d and 0.7 for a metal's p."}, "notes": ["Our DFT code projects the states on free atoms' orbitals, made orthogonal by Löwdin's method, and our own script averages over energy, so counts and shares are approximate.", "A shell's centre is the mean energy of the middle 80% of its filled states, over all its element's atoms, and its marks are the means around their 10% and 90% points. Its count includes its share of the bonds, so a formally empty shell has one too.", "Energies are from the Fermi level, and states are counted down to −12 eV, or −17 for W 5d. A shell may have gaps between its marks, so its centre is a mean and needn't be a level. Weight in a distant band can pull a mark far out, and the centre too.", "Densities of states are of both spins, and are converged to about 5%, except beside narrow peaks and in dips. Those at the Fermi level are averaged over about 0.1 eV, so beside a steep edge they take in its tail.", "The rest of the states lies in shells that aren't named, such as most elements' outer s, or in no orbital, as between the atoms. Most metals' empty p shells aren't projected on, so their neighbours' counts and shares take in part of that weight.", "These states are calculated without spin–orbit coupling, which would split Ir 5d and W 5d.", "The remaining notes are on the crystal's structure and ground state.", "r²SCAN puts the magnetic metals Cr, Fe and Co too low in energy beside many of their compounds, so one that has been made can seem unstable, most of all where that element is among its competing phases."], "caution": "The crystal's structure or ground state is in some doubt; see the notes after the results.", "values": {"filled_shells": {"W 5d": {"electrons_per_atom": 4.8, "centre_eV": -3.78, "lower_mark_eV": -6.2, "upper_mark_eV": -1.2}, "Co 3d": {"electrons_per_atom": 7.8, "centre_eV": -2.09, "lower_mark_eV": -4.5, "upper_mark_eV": -0.7}, "Ru 4d": {"electrons_per_atom": 7.3, "centre_eV": -3.22, "lower_mark_eV": -5.9, "upper_mark_eV": -0.8}, "Ir 5d": {"electrons_per_atom": 7.9, "centre_eV": -3.88, "lower_mark_eV": -6.1, "upper_mark_eV": -1.2}}, "states_at_the_fermi_level_per_eV_per_atom": 0.48, "mean_states_per_eV_per_atom_in_ranges_from_the_fermi_level": {"−1.5 to 0 eV": 1.1, "−0.3 to 0 eV": 0.55, "0 to 0.3 eV": 0.51, "0 to 1.5 eV": 0.9}, "shares_at_the_fermi_level_percent": {"Ru 4d": 32, "Co 3d": 25, "Ir 5d": 24, "W 5d": 11, "the rest": 7}, "states_at_the_fermi_level_per_eV_per_atom_of_its_element": {"W 5d": 0.21, "Co 3d": 0.48, "Ru 4d": 0.62, "Ir 5d": 0.46}}, "structure": {"cell": {"a": 3.715, "b": 3.77, "c": 3.837}, "sites": [["W", "1a", 0, 0, 0], ["Co", "1g", 0, 0.5, 0.5], ["Ru", "1f", 0.5, 0.5, 0], ["Ir", "1d", 0.5, 0, 0.5]], "relaxed_in": "r²SCAN", "starting_structure": "a calculated one from the Alexandria database"}, "ground_state": {"method": "r²SCAN", "program": "our DFT code", "energy_above_hull_meV_per_atom": 115, "magnetic_order": "antiferromagnetic"}, "notes_on_the_results": {"notes": ["Within 1.5 eV of the Fermi level the density of states, per eV and atom and averaged over about 0.1 eV, is highest (1.50) at −1.35 eV. Within 1.5 eV of the Fermi level it is lowest (0.48) at the Fermi level.", "The remaining notes are on the crystal's structure and ground state.", "Only some starts reach its moments, and DFT often gives such a metal moments that the real one lacks, so this one's may not be real."]}, "run_times": {"this_property": ["Our DFT code, r²SCAN single point with density of states (8 atoms, 450 k-points, 2,601-point k-mesh for the density of states, spin-polarised): 30 s on 16 vCPUs (AMD EPYC)."]}}